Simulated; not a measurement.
{"formula": "Rh3Se4", "space_group": "C2/m", "property": "relaxed structure and formation energy", "method": {"name": "r²SCAN", "program": "dft", "known_error": "On compounds other than oxides and halides in our tests, it missed measured formation enthalpies by 0.06 eV per atom and volumes by 1.6% on average. Its competing phases and elements may have used any of our builds. Put on one zero, their energies agreed within 0.13 meV per atom in nine of ten, but about one magnetic run in fifty ended in another state."}, "notes": ["A learned potential took the relaxation's first steps, and DFT finished it. No distortion of lower symmetry was looked for, except any that an order of spins or orbitals brings, so the crystal may be unstable against one.", "The hull is built from a list of measured and predicted phases of these elements, in the same method. Most of those were relaxed by a learned potential and then loosely by DFT, which in a few left the potential's cell as it was.", "In our tests the cohesive energies of 22 transition metals missed by 0.4 eV per atom on average, and a compound carries its elements' errors in proportion.", "The states at the Fermi level are averaged over about 0.1 eV.", "A label such as Rh1 counts that element's sites, in the structure's order.", "The formation energy is relative to fcc Rh and trigonal Se."], "structure": {"cell": {"a": 12.643, "b": 3.653, "c": 6.372, "beta": 117.75}, "sites": [["Rh", "2a", 0, 0, 0], ["Rh", "4i", 0.2671, 0, 0.2873], ["Se", "4i", 0.1226, 0, 0.449], ["Se", "4i", 0.3666, 0, 0.0217]], "relaxed_in": "r²SCAN", "before_relaxation": {"source": "a calculated one from the Open Quantum Materials Database", "space_group": "C2/m", "cell": {"a": 12.472, "b": 3.72, "c": 6.43, "beta": 118.22}, "sites": [["Rh", "2a", 0, 0, 0], ["Rh", "4i", 0.2655, 0, 0.286], ["Se", "4i", 0.1211, 0, 0.4528], ["Se", "4i", 0.3661, 0, 0.0216]]}}, "values": {"formation_energy_eV_per_atom": -0.456, "energy_above_hull_meV_per_atom": 38, "cohesive_energy_eV_per_atom": 4.23, "band_gap_eV": 0.0, "states_at_fermi_level_per_eV_per_atom": 0.36, "unenhanced_sommerfeld_coefficient_mJ_per_K2_per_mol_of_atoms": 0.84, "density_g_per_cm3": 7.96, "volume_Å3_per_atom": 18.61, "magnetic_order": "none", "dimensions_of_bonding": 3, "is_polar": false, "nearest_neighbours_Å": {"Rh–Se": 2.43}, "neighbours": {"Rh1": "6 Se (4 at 2.53 and 2 at 2.54 Å) and 2 Rh at 3.00 Å [RhSe₆ octahedron]", "Rh2": "6 Se at 2.43 to 2.64 Å and 1 Rh at 3.00 Å [RhSe₆ octahedron, angles 81 to 99°]", "Se1": "4 Rh (2 at 2.43, 1 at 2.48 and 1 at 2.54 Å)", "Se2": "5 Rh (3 at 2.53 and 2 at 2.64 Å)"}, "lowest_mixture_of_other_formulas": [{"formula": "Rh2Se3", "space_group": "Pbcn", "share_of_atoms": 0.952, "formation_energy_eV_per_atom": -0.512, "structure_is_from": "the Materials Project"}, {"formula": "Rh", "share_of_atoms": 0.048}], "energy_above_that_mixture_meV_per_atom": 31}, "notes_on_the_results": {"notes": ["Through its 6 Se, Rh1 shares faces with 2 Rh, edges with 2 Rh, and corners with 12 Rh (Rh–Se–Rh 126 to 132°). Through its 6 Se, Rh2 shares a face with 1 Rh, edges with 6 Rh, and corners with 6 Rh (Rh–Se–Rh 126 to 132°).", "The crystal lies 38 meV per atom above another structure of this formula, one built by analogy with a form of Rh₃S₄, in space group C2/m too but with its atoms arranged differently. That structure has a formation energy of −0.495 eV per atom and 18.6 Å³ per atom, and is listed with 21 atoms in its primitive cell. On its own mesh of k-points, that structure's gap is zero in r²SCAN.", "The relaxed crystal is itself among the listed phases, one built by analogy with a form of Co₃Se₄.", "No lower state came from starting with parallel or opposed spins."]}, "run_times": {"relaxation_and_ground_state": ["The learned potential PET-MAD, first guess at the structure, which DFT may not use (7 atoms): 15 s on 4 vCPUs (AMD EPYC).", "r²SCAN single point, 6 runs (7 atoms): from 11 s (240 k-points, light settings) to 20 s (240 k-points, spin-polarised, light settings) on 4 vCPUs (Intel Xeon), summing to 1.8 min.", "r²SCAN single point, 5 runs: from 7 s (7 atoms, 768 k-points) to 14 s (14 atoms, 120 k-points, spin-polarised, light settings) on 16 vCPUs (AMD EPYC), summing to 52 s.", "r²SCAN relaxation (7 atoms, 288 k-points, 7 steps): 9 s on 16 vCPUs (AMD EPYC).", "r²SCAN single point with band energies (7 atoms, 384 k-points, bands at 464 k-points): 14 s on 16 vCPUs (AMD EPYC).", "Together these used 28 vCPU-minutes."]}}